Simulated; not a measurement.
{"formula": "Ba2Al7Sn", "space_group": "P-4m2", "property": "Mössbauer parameters", "of": {"nucleus": "119Sn"}, "method": {"name": "r²SCAN", "program": "dft", "known_error": "In our tests its isomer shifts missed 27 measured ones by 0.12 mm/s on average, and its splittings were typically a quarter off, and too large for tin(II)."}, "notes": ["The parameters are for atoms at rest. Velocities are for the γ ray of 23.87 keV. The splitting has the sign of eQVzz, for the excited level's tabulated quadrupole moment Q of −132 mb (Stone, IAEA, INDC(NDS)-0833, 2021).", "The isomer shift is against CaSnO₃ or SnO₂, from the density at the nucleus by a straight line that is fitted to the measured shifts of 27 sites. How well it ranks similar crystals hasn't been tested.", "Spin–orbit coupling is left out, which can move the gradients at and beside Sn. In our tests it moved some heavy elements' by next to nothing, and Bi's in Bi₂Se₃ by over half."], "structure": {"cell": {"a": 4.689, "c": 11.182}, "sites": [["Ba", "2g", 0, 0.5, 0.2455], ["Al", "1a", 0, 0, 0], ["Al", "1b", 0.5, 0.5, 0], ["Al", "1c", 0.5, 0.5, 0.5], ["Al", "2g", 0, 0.5, 0.6344], ["Al", "2g", 0, 0.5, 0.8739], ["Sn", "1d", 0, 0, 0.5]], "relaxed_in": "r²SCAN", "starting_structure": "a calculated one from the Alexandria database"}, "values": {"sites": {"Sn": {"isomer_shift_mm_per_s": 2.1, "quadrupole_splitting_mm_per_s": 1.19, "Vzz_1e21_V_per_m2": -14.3, "asymmetry": 0, "Vzz_axis": "along c"}}}, "ground_state": {"method": "r²SCAN", "program": "dft", "energy_above_hull_meV_per_atom": 29, "magnetic_order": "none"}, "notes_on_the_results": {"notes": ["By Löwdin's projections, Sn's valence shell holds 1.29 s and 2.63 p electrons, of which the p orbital along the axis of Vzz holds 0.99 electrons, and the two across it 0.82 each on average. These counts move charge from anions to cations, so they compare only between sites with like neighbours, and to about 0.03 electron. In our tests an imbalance of under 0.2 electron followed the gradient poorly. In a few test crystals an s electron was worth about +3.6 mm/s of shift, and a p electron −0.4."]}, "run_times": {"this_property": ["r²SCAN single point with electric field gradients, 2 runs (10 atoms): 8 s (768 k-points) and 13 s (1,620 k-points) on 16 vCPUs (AMD EPYC).", "r²SCAN single point (10 atoms, 384 k-points): 19 s on 4 vCPUs (AMD EPYC).", "Together these used 6.9 vCPU-minutes."]}}